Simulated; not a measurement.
{"formula": "BaSrGa4O8", "space_group": "P-31m", "property": "relaxed structure and formation energy", "method": {"name": "r²SCAN", "program": "dft", "known_error": "On oxides and halides in our tests, it missed measured formation enthalpies by 0.07 eV per atom and volumes by 1% on average. Its competing phases and elements may have used any of our builds. Put on one zero, their energies agreed within 0.13 meV per atom in nine of ten, but about one magnetic run in fifty ended in another state."}, "notes": ["A learned potential took the relaxation's first steps, and DFT finished it. No distortion of lower symmetry was looked for, except any that an order of spins or orbitals brings, so the crystal may be unstable against one.", "The hull is built from a list of measured and predicted phases of these elements, in the same method. Most of those were relaxed by a learned potential and then loosely by DFT, which in a few left the potential's cell as it was.", "A label such as O1 counts that element's sites, in the structure's order.", "The formation energy is relative to bcc Ba, fcc Sr (ferromagnetic in r²SCAN, unlike the real metal; the moments lower that metal by about 8 meV per Sr atom), α-Ga and O₂ molecules.", "The gap in r²SCAN is typically 20 to 30% too narrow, by our tests."], "structure": {"cell": {"a": 5.382, "c": 8.126}, "sites": [["Ba", "1a", 0, 0, 0], ["Sr", "1b", 0, 0, 0.5], ["Ga", "4h", "1/3", "2/3", 0.2246], ["O", "2c", "1/3", "2/3", 0], ["O", "6k", 0.345, 0, 0.2909]], "relaxed_in": "r²SCAN", "before_relaxation": {"source": "a calculated one from the Open Quantum Materials Database", "space_group": "P-31m", "cell": {"a": 5.397, "c": 8.082}, "sites": [["Ba", "1a", 0, 0, 0], ["Sr", "1b", 0, 0, 0.5], ["Ga", "4h", "1/3", "2/3", 0.227], ["O", "2c", "1/3", "2/3", 0], ["O", "6k", 0.3424, 0, 0.294]]}}, "values": {"formation_energy_eV_per_atom": -2.451, "energy_above_hull_meV_per_atom": 15, "cohesive_energy_eV_per_atom": 5.16, "band_gap_eV": 3.49, "gap_is_direct": false, "least_direct_gap_eV": 3.51, "density_g_per_cm3": 5.15, "volume_Å3_per_atom": 14.56, "magnetic_order": "none", "dimensions_of_bonding": 3, "is_polar": false, "nearest_neighbours_Å": {"Ga–O": 1.83, "Sr–O": 2.52, "Ba–O": 3.01}, "neighbours": {"Ba": "12 O (6 at 3.01 and 6 at 3.11 Å) [BaO₁₂ cuboctahedron]", "Sr": "6 O at 2.52 Å [SrO₆ octahedron, angles 79 to 101°]", "Ga": "4 O (1 at 1.83 and 3 at 1.84 Å) [GaO₄ tetrahedron]", "O1": "2 Ga at 1.83 Å (180° apart) and 3 Ba at 3.11 Å", "O2": "2 Ga at 1.84 Å (115° apart), 1 Sr at 2.52 Å and 1 Ba at 3.01 Å"}, "shortest_distances_of_other_pairs_Å": {"Ga–Ga": 3.11, "Ba–Ga": 3.6, "Sr–Ga": 3.83}, "lowest_mixture_of_other_formulas": [{"formula": "BaGa2O4", "space_group": "Cmc2_1", "share_of_atoms": 0.5, "formation_energy_eV_per_atom": -2.454, "structure_is_by_analogy": true}, {"formula": "SrGa2O4", "space_group": "P2_1/c", "share_of_atoms": 0.5, "formation_energy_eV_per_atom": -2.46, "structure_is_from": "the Materials Project"}], "energy_above_that_mixture_meV_per_atom": 6}, "notes_on_the_results": {"notes": ["Through its 12 O, Ba shares faces with 2 Sr, and edges with 6 Ba and 12 Ga. Through its 6 O, Sr shares faces with 2 Ba, and corners with 12 Ga. Through its 4 O, Ga shares edges with 3 Ba, and corners with 3 Sr and 4 Ga (Ga–O–Ga 115 to 180°).", "The crystal lies 15 meV per atom above another structure of this formula, one from OQMD in space group Imm2. That structure has a formation energy of −2.466 eV per atom and 14.7 Å³ per atom, and is listed with 14 atoms in its primitive cell. On its own mesh of k-points, that structure's gap is 3.9 eV in r²SCAN.", "No moments survive from a start with parallel spins.", "The band gap is indirect, from a point near k = (0.66, −0.31, 0.42) to Γ. The least direct gap lies at Γ. Here k is in the reciprocal axes of the conventional cell."]}, "run_times": {"relaxation_and_ground_state": ["The learned potential PET-MAD, first guess at the structure, which DFT may not use (14 atoms): 16 s on 4 vCPUs (AMD EPYC).", "r²SCAN single point, 2 runs (14 atoms): 11 s (48 k-points, spin-polarised) and 15 s (245 k-points) on 4 vCPUs (AMD EPYC).", "r²SCAN relaxation (14 atoms, 48 k-points, 5 steps): 14 s on 4 vCPUs (AMD EPYC).", "r²SCAN single point with band energies, 3 runs (14 atoms, 48 k-points): from 12 s (bands at 15 k-points) to 35 s (bands at 52 k-points) on 4 vCPUs, summing to 59 s.", "Together these used 7.7 vCPU-minutes."]}}